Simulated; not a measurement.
{"formula": "TiNi6Zn", "space_group": "P4/mmm", "property": "plasma frequency and Fermi velocity", "method": {"name": "r²SCAN", "program": "The DFT code and BoltzTraP2 26.3.1", "known_error": "In our tests on 28 metals, its plasma frequencies missed the measured ones by 13% in the median and were mostly too high, most of all in the magnets Fe and FeSn, at 1.7 and 2.6 times the measured."}, "notes": ["BoltzTraP2 interpolated the bands from 525 irreducible k-points. The sums over the Fermi surface are at 300 K, without spin–orbit coupling. The plasma frequency is Drude's, unscreened. All electrons are taken to have one mean free path λ, which isn't calculated. Correlations that make electrons heavier are left out.", "These are the figures of the magnetic order that is given, and can change much with that order."], "caution": "The crystal's structure or ground state is in some doubt; see the notes after the results.", "values": {"plasma_frequency_eV": 3.6, "rms_fermi_velocity_1e5_m_per_s": 2.78, "resistivity_times_mean_free_path_1e-16_ohm_m2": 12.9, "lowest_plasma_frequency_eV": 3.54, "highest_plasma_frequency_eV": 3.72, "resistivity_times_mean_free_path_along_best_axis_1e-16_ohm_m2": 11.8, "resistivity_times_mean_free_path_along_worst_axis_1e-16_ohm_m2": 13.6, "spin_polarisation_of_current_percent": -4}, "structure": {"cell": {"a": 5.038, "c": 3.528}, "sites": [["Ti", "1a", 0, 0, 0], ["Ni", "2f", 0, 0.5, 0], ["Ni", "4k", 0.2502, 0.2502, 0.5], ["Zn", "1c", 0.5, 0.5, 0]], "relaxed_in": "r²SCAN", "starting_structure": "a calculated one from the Alexandria database"}, "ground_state": {"method": "r²SCAN", "program": "dft", "energy_above_hull_meV_per_atom": 5, "magnetic_order": "ferrimagnetic"}, "notes_on_the_results": {"notes": ["The plasma frequency is 3.54 eV in the ab plane and 3.72 along c, with a root mean square of 3.60.", "The resistivity times λ is 13.6 × 10⁻¹⁶ Ω m² in the ab plane and 11.8 along c, with a harmonic mean of 12.9.", "The mean plasma frequency is 2.50 eV for the majority spin and 2.59 eV for the minority spin, which add in squares. In these sums the two spins have 0.08 and 0.64 states per eV and atom, with root-mean-square velocities of 5.85 and 2.12 × 10⁵ m/s. With one relaxation time, the current's spin polarisation is 4%, in favour of the minority spin.", "The remaining notes are on the crystal's structure and ground state.", "DFT often gives a metal weak moments that the real one lacks, so this one's may not be real."]}, "run_times": {"this_property": ["r²SCAN single point with band energies, 5 runs (8 atoms, 980 k-points, spin-polarised): from 15 s (bands at 90 k-points) to 24 s (bands at 320 k-points) on 16 vCPUs (AMD EPYC), summing to 91 s.", "BoltzTraP2, band interpolation and Boltzmann transport, 3 runs (8 atoms, 15 bands): from 8 s (90 irreducible k-points) to 12 s (525 irreducible k-points) on 4 vCPUs (Intel Xeon), summing to 30 s.", "Together these used 26 vCPU-minutes."]}}